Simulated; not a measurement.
{"formula": "SrAgGa2", "space_group": "Cmcm", "property": "relaxed structure and formation energy", "method": {"name": "r²SCAN", "program": "dft", "known_error": "On alloys and other crystals with few anions or none in our tests, it missed measured formation enthalpies by 0.05 eV per atom and volumes by 1.5% on average. Its competing phases and elements may have used any of our builds. Put on one zero, their energies agreed within 0.13 meV per atom in nine of ten, but about one magnetic run in fifty ended in another state."}, "notes": ["A learned potential took the relaxation's first steps, and DFT finished it. No distortion of lower symmetry was looked for, except any that an order of spins or orbitals brings, so the crystal may be unstable against one.", "The hull is built from a list of measured and predicted phases of these elements, in the same method. Most of those were relaxed by a learned potential and then loosely by DFT, which in a few left the potential's cell as it was.", "In our tests the cohesive energies of 22 transition metals missed by 0.4 eV per atom on average, and a compound carries its elements' errors in proportion.", "The states at the Fermi level are averaged over about 0.1 eV.", "The formation energy is relative to fcc Sr (ferromagnetic in r²SCAN, unlike the real metal; the moments lower that metal by about 8 meV per Sr atom), fcc Ag and α-Ga.", "Our list of phases has no other structure of this formula, so none was compared."], "values": {"formation_energy_eV_per_atom": -0.379, "energy_above_hull_meV_per_atom": 72, "cohesive_energy_eV_per_atom": 2.96, "band_gap_eV": 0.0, "states_at_fermi_level_per_eV_per_atom": 0.34, "unenhanced_sommerfeld_coefficient_mJ_per_K2_per_mol_of_atoms": 0.81, "density_g_per_cm3": 6.33, "volume_Å3_per_atom": 21.98, "magnetic_order": "none", "dimensions_of_bonding": 3, "is_polar": false, "nearest_neighbours_Å": {"Ga–Ga": 2.57, "Ag–Ga": 2.83, "Sr–Ag": 3.19}, "neighbours": {"Sr": "5 Ag (1 at 3.19, 2 at 3.21 and 2 at 3.62 Å) and 10 Ga (4 at 3.23, 2 at 3.29 and 4 at 3.56 Å)", "Ag": "6 Ga (4 at 2.83 and 2 at 2.95 Å) and 5 Sr (1 at 3.19, 2 at 3.21 and 2 at 3.62 Å)", "Ga": "2 Ga at 2.57 and 2.65 Å, 3 Ag (2 at 2.83 and 1 at 2.95 Å) and 5 Sr (2 at 3.23, 1 at 3.29 and 2 at 3.56 Å)"}, "lowest_mixture_of_other_formulas": [{"formula": "SrGa2", "space_group": "P6/mmm", "share_of_atoms": 0.75, "formation_energy_eV_per_atom": -0.602, "structure_is_from": "the Materials Project"}, {"formula": "Ag", "share_of_atoms": 0.25}], "energy_above_that_mixture_meV_per_atom": 72}, "structure": {"cell": {"a": 4.743, "b": 10.693, "c": 6.933}, "sites": [["Sr", "4c", 0, 0.1001, 0.25], ["Ag", "4c", 0, 0.8022, 0.25], ["Ga", "8f", 0, 0.3833, 0.0648]], "relaxed_in": "r²SCAN", "before_relaxation": {"source": "a calculated one from the Alexandria database", "space_group": "Cmcm", "cell": {"a": 4.791, "b": 10.774, "c": 6.986}, "sites": [["Sr", "4c", 0, 0.0984, 0.25], ["Ag", "4c", 0, 0.8007, 0.25], ["Ga", "8f", 0, 0.381, 0.0619]]}}, "notes_on_the_results": {"notes": ["No moments survive from a start with parallel spins."]}, "run_times": {"relaxation_and_ground_state": ["The learned potential PET-MAD, first guess at the structure, which DFT may not use (8 atoms): 16 s on 4 vCPUs (AMD EPYC).", "r²SCAN single point, 4 runs (8 atoms): from 10 s (192 k-points, light settings) to 23 s (576 k-points) on 4 vCPUs (AMD EPYC), summing to 61 s.", "r²SCAN relaxation (8 atoms, 240 k-points, 5 steps): 12 s on 16 vCPUs (AMD EPYC).", "r²SCAN single point with band energies (8 atoms, 240 k-points, bands at 244 k-points): 11 s on 16 vCPUs (AMD EPYC).", "Together these used 11 vCPU-minutes."]}}